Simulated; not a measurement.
{"formula": "Ag2Au3Zn6", "space_group": "Cmmm", "property": "optical response and colour of a metal", "method": {"name": "r²SCAN", "program": "dft", "known_error": "In our tests on 21 metals, its reflectance near 633 nm missed the measured one by 4 percentage points in the median, but by 19 to 28 in copper, TiN and AuAl₂, and in an earlier test by 38 in VN."}, "notes": ["The spectrum is that of independent particles, without local fields or spin–orbit coupling. The free electrons' damping isn't calculated, but taken as 0.1 eV. The transitions between bands are smeared by 0.1 eV, and their lifetimes, which would smooth peaks and dips, are left out.", "A reflectance is a flat surface's at normal incidence, and the colour is that of its mirror reflection in daylight. They and ε are means over polarisations. The film is free-standing and has that mean ε, and the sunlight is AM1.5G. The sphere is far smaller than the wavelength, and a value for a range is a mean over photon energy. The dip is the lowest clear local minimum from 390 to 750 nm, and its place is only rough.", "r²SCAN puts the filled d bands of Au too high, so any transitions from them begin too low, in a true metal by some tenths of an eV.", "The lowest plasmon is taken as the first energy at which ε₁ rises through zero with an ε₂ under 2, or under 5 if that zero is sharp. The strongest peak of energy loss can lie far higher. Over 8 eV ε₁ often grazes zero, so the plasmon can be many eV wide, and another zero could have counted. Its energy hasn't been tested against measurement."], "structure": {"cell": {"a": 8.473, "b": 14.706, "c": 2.858}, "sites": [["Ag", "4g", 0.2156, 0, 0], ["Au", "2c", 0.5, 0, 0.5], ["Au", "4i", 0, 0.2464, 0], ["Zn", "4j", 0, 0.0934, 0.5], ["Zn", "8q", 0.2034, 0.3451, 0.5]], "relaxed_in": "r²SCAN", "starting_structure": "a calculated one from the Alexandria database"}, "values": {"unscreened_plasma_energy_of_free_electrons_eV": 6.9, "least_unscreened_plasma_energy_over_polarisations_eV": 6.48, "polarisation_of_plasmon_and_onset": "along a", "lowest_plasmon_eV": 10.1, "interband_onset_eV": null, "reflectance_percent": {"450 nm": 69, "550 nm": 74, "633 nm": 76, "650 nm": 76}, "permittivity_at_633_nm": {"ε1": -18, "ε2": 20}, "dip_in_reflectance": {"wavelength_nm": 470, "reflectance_percent": 67}, "interband_ε2": {"0.5 eV": 119, "0.75 eV": 44, "1 eV": 24, "1.25 eV": 21, "1.5 eV": 26, "2 eV": 19, "3 eV": 9.3, "5 eV": 3.5}, "plasmonic_quality_−ε1/ε2_at_633_nm": 0.92, "colour_CIELAB": {"L*": 89, "a*": 1, "b*": 4, "C*": 4}, "sunlight_absorbed_by_an_opaque_piece_percent": 23, "daylight_through_a_10_nm_film_percent": 22, "width_of_hyperbolic_range_eV": 0.0, "absorption_of_a_small_sphere_in_water_um2_per_um3": {"400 to 700 nm": 13, "700 to 1350 nm": 2.9}, "mean_interband_ε2_from_800_to_2500_nm": 38}, "ground_state": {"method": "r²SCAN", "program": "dft", "energy_above_hull_meV_per_atom": 98, "magnetic_order": "none"}, "notes_on_the_results": {"notes": ["The free electrons' plasma energy is 6.90 eV (7.3 along a, 6.9 along b and 6.5 along c). The plasmon is given for light polarised along a, where the crystal conducts best. That polarisation's ε₁ first rises through zero at 8.11 eV, but with an ε₂ of 2.4 that is too damped to count as a plasmon. With such a loss a zero counts only if its width is under a fifth of its energy, and this one's width is 8.03 eV. The lowest zero that is sharp, or has little loss, is the plasmon at 10.10 eV.", "Up to 8 eV, the mean ε₂ of the transitions between bands has a local peak of 27 at 1.6 eV. For light polarised along a, the ε₂ of the transitions between bands is already over 1 at 0.3 eV, the lowest energy that is looked at, so no onset is given. A clear window, in which it stays under 1 just above the plasmon, is looked for only where the plasmon lies under 5 eV.", "At 633 nm, by axis, ε is −20 + 14i along a, −22 + 15i along b and −12 + 30i along c. Depending on the polarisation, it reflects 78% along a, 81% along b and 68% along c, a contrast of 13 points.", "The absorption of a small sphere of it in water has no strong, clear peak between 0.5 and 5 eV, but rises to 136 μm² per μm³ by 5 eV. The sphere's plasmon needs ε₁ near −3.5 and a small ε₂.", "From 1.25 eV to 1.55 eV, ε₁ is negative for one polarisation and positive for another. But to count as hyperbolic it has to be larger in size than ε₂ in both, and no such range is 0.05 eV wide. Within that stretch it comes nearest at 1.36 eV, where ε is −38 + 21i along a, −34 + 26i along b and 5.4 + 29i along c."]}, "run_times": {"this_property": ["r²SCAN single point with independent-particle optics (11 atoms, 375 k-points, 140 bands, k·p interpolation between the k-points): 3.2 min on 4 vCPUs (Intel Xeon)."]}}